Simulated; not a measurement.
{"formula": "Tl4VSe4", "space_group": "I-42m", "property": "electric field gradients and quadrupole couplings", "method": {"name": "r²SCAN+rVV10", "program": "dft", "known_error": "In our tests on 74 crystals, none a known magnet or with a U, 83 quadrupole couplings lay typically 10% from the measured ones, but small ones can be far off, and in four salts with nearly degenerate d orbitals Fe's Mössbauer splittings were mostly 1.6 to 3 times too large."}, "notes": ["The gradients are for atoms at rest. Vzz is the tensor's principal value of largest size. A coupling is the size of eQVzz/h, for the isotope's tabulated quadrupole moment Q (Stone, IAEA, INDC(NDS)-0833, 2021). A site's number counts its element's sites in the structure's order.", "Spin–orbit coupling is left out, which can move the gradients at and beside Tl. In our tests it moved some heavy elements' by next to nothing, and Bi's in Bi₂Se₃ by over half.", "We haven't compared a gradient at Tl1 and Tl2 with measurement, so the known error doesn't cover it.", "The gradients are those of the magnetic state, whose order, uneven filling of the orbitals or slight distortion can give a site a gradient or an asymmetry that the structure's symmetry forbids. Where it makes a site's atoms differ, the largest is given. An NQR line leaves out the hyperfine field of that order, which would split it.", "The remaining notes are on the crystal's structure and ground state.", "r²SCAN+rVV10 can give a metal moments that are too large, or that the real one lacks, and can choose the wrong order."], "caution": "Some of these results are doubtful; see the notes after them.", "values": {"sites": {"Tl1": {"Vzz_1e21_V_per_m2": -17.8, "asymmetry": 0.04}, "Tl2": {"Vzz_1e21_V_per_m2": 22.7, "asymmetry": 0.81}, "V": {"Vzz_1e21_V_per_m2": -1.95, "asymmetry": 0.0, "Vzz_axis": "along c", "isotope": "51V", "quadrupole_coupling_size_MHz": 2.45, "highest_NQR_line_MHz": 0.524}, "Se": {"Vzz_1e21_V_per_m2": -6.32, "asymmetry": 0.34}}}, "structure": {"cell": {"a": 7.594, "c": 10.589}, "sites": [["Tl", "4c", 0, 0.5, 0], ["Tl", "4e", 0, 0, 0.3395], ["V", "2a", 0, 0, 0], ["Se", "8i", 0.1793, 0.1793, 0.1282]], "relaxed_in": "r²SCAN+rVV10", "starting_structure": "a calculated one from the Alexandria database"}, "ground_state": {"method": "r²SCAN+rVV10", "program": "dft", "energy_above_hull_meV_per_atom": 105, "magnetic_order": "ferromagnetic"}, "notes_on_the_results": {"notes": ["By Löwdin's projections, V's d orbitals hold 3.72 electrons, and dxy + dx²−y² − (dxz + dyz)/2 − dz² is −0.16, with z along the axis of Vzz. These counts move charge from anions to cations, so they compare only between sites with like neighbours, and to about 0.03 electron. A positive imbalance makes Vzz more positive, but uneven p orbitals, which aren't counted, often outweigh it.", "At Tl1, Tl2 and Se, a coarser mesh of k-points may change the gradient by up to a quarter, or by 0.04 × 10²¹ V/m² where it is small.", "Where the asymmetry is near 1, Vzz's sign and axis say little.", "The remaining notes are on the crystal's structure and ground state.", "The crystal's strongest bonds, judged by their lengths, formed layers before its relaxation, and now form a three-dimensional network.", "The V ions lie on a symmetry axis and, by a rough count from the net moment, may have their d level partly filled, and no run started from a Jahn–Teller distortion that alternates from ion to ion. So r²SCAN+rVV10 could have missed a gap that needs such a distortion, or an order of the orbitals or charges."]}, "run_times": {"this_property": ["r²SCAN+rVV10 single point with electric field gradients, 2 runs (9 atoms, spin-polarised): 1.7 min (600 k-points) and 2.2 min (11×11×11 k-mesh) on 16 vCPUs (Intel Xeon).", "r²SCAN+rVV10 single point (9 atoms, 300 k-points, spin-polarised): 49 s on 16 vCPUs (Intel Xeon).", "Together these used 75 vCPU-minutes."]}}